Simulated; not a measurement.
{"formula": "BaSn5Te6", "space_group": "C2/m", "property": "band gap", "method": {"name": "HSE06, without phonons or spin–orbit coupling, but for the values that name the coupling", "program": "dft"}, "notes": ["The change that spin–orbit coupling makes to the gap is from HSE06 made self-consistent with it.", "In our tests on 16 gaps under 4 eV, HSE06 with the coupling was 0.2 eV narrower than measured on average, and it can be 1 eV narrower in an ionic crystal.", "Coordinates of k are in the reciprocal axes of the conventional cell."], "values": {"band_gap_eV": 0.75, "gap_type": "direct", "valence_top_at": "zone-boundary point k = (0, 1, 0)", "conduction_bottom_at": "zone-boundary point k = (0, 1, 0)", "least_direct_gap_eV": 0.75, "band_gap_with_spin_orbit_eV": 0.61, "least_direct_gap_with_spin_orbit_eV": 0.61}, "structure": {"cell": {"a": 7.958, "b": 13.688, "c": 7.897, "beta": 109.41}, "sites": [["Ba", "2a", 0, 0, 0], ["Sn", "2d", 0, 0.5, 0.5], ["Sn", "4g", 0, 0.3349, 0], ["Sn", "4h", 0, 0.1647, 0.5], ["Te", "4i", 0.267, 0, 0.747], ["Te", "8j", 0.2378, 0.3254, 0.7396]], "relaxed_in": "r²SCAN+rVV10", "starting_structure": "a calculated one from the Alexandria database"}, "ground_state": {"method": "r²SCAN+rVV10", "program": "dft", "energy_above_hull_meV_per_atom": 41, "band_gap_eV": 0.58, "band_gap_with_spin_orbit_eV": 0.45, "magnetic_order": "none"}, "notes_on_the_results": {"on_the_method": {"known_error": "In our tests on 27 semiconductors to which it gave under 1 eV, HSE06 missed the measured gap by 0.2 eV on average."}}, "run_times": {"this_property": ["HSE06 single point with band energies (12 atoms, 36 k-points, bands at 8 k-points): 62 s on 16 vCPUs (AMD EPYC).", "HSE06 single point (12 atoms, 12 k-points): 14 s on 16 vCPUs (AMD EPYC).", "HSE06+SOC single point (12 atoms, 12 k-points): 3.0 min on 16 vCPUs (AMD EPYC).", "Together these used 69 vCPU-minutes."]}}